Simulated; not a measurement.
{"material": "OsSi", "structure_type": "CsCl type", "space_group": "Pm-3m (221)", "method": "Plane-wave PAW DFT, on a perfect, fully ordered crystal. r²SCAN, PBEsol and RPBE each relaxed it at 0 K within its space group, and searched its primitive cell for a lower electronic or magnetic state. Each keeps its own lattice. The main method is r²SCAN, whose lattice and moments any further method takes, with no such search. Spin–orbit coupling is left out unless it's named. The linearised Boltzmann equation was solved with harmonic phonons and their couplings from density-functional perturbation theory. It leaves out thermal expansion, anharmonicity, defects, and scattering by other electrons or by spins. A mean resistivity is that of the mean conductivity. A mean free path is the Fermi surface's ρλ over the resistivity, unless it's weighted by the current.", "lab_check": "This method missed its lab check. At room temperature the main method differed from the measured phonon-limited resistivities of 10 compounds by a factor of 1.6 on average (7 too low). Studies of one compound can differ by 70%. It differed from 16 less certain values, most of which include defects' resistance, by a factor of 1.9 on average (15 too low).", "conventional_cell_by_method": {"r²SCAN": {"a_A": 2.9359}, "PBEsol": {"a_A": 2.9343}, "RPBE": {"a_A": 2.9697}}, "primitive_cell_in_r²SCAN": {"vectors_A": [[2.9359, 0.0, 0.0], [0.0, 2.9359, 0.0], [0.0, 0.0, 2.9359]], "fractional_sites": [["Si", 0.5, 0.5, 0.5], ["Os", 0.0, 0.0, 0.0]]}, "by_method": {"r²SCAN": {"resistivity_uohm_cm": {"295 K": 4.51, "373 K": 5.79, "673 K": 10.4}, "at_295_K": {"mean_free_path_nm": 35.7, "current_weighted_mean_free_path_nm": 41.0}, "on_the_0_K_Fermi_surface": {"electron_phonon_coupling": 0.186, "transport_coupling": 0.17, "log_mean_phonon_meV": 16.3, "squared_plasma_energy_eV2": 38.7}}, "PBEsol": {"resistivity_uohm_cm": {"295 K": 4.23, "373 K": 5.46, "673 K": 10.1}, "at_295_K": {"mean_free_path_nm": 36.8, "current_weighted_mean_free_path_nm": 42.3}, "on_the_0_K_Fermi_surface": {"electron_phonon_coupling": 0.175, "transport_coupling": 0.159, "log_mean_phonon_meV": 16.3, "squared_plasma_energy_eV2": 38.5}}, "RPBE": {"resistivity_uohm_cm": {"295 K": 4.9, "373 K": 6.28, "673 K": 11.5}, "at_295_K": {"mean_free_path_nm": 31.2, "current_weighted_mean_free_path_nm": 35.8}, "on_the_0_K_Fermi_surface": {"electron_phonon_coupling": 0.201, "transport_coupling": 0.184, "log_mean_phonon_meV": 15.1, "squared_plasma_energy_eV2": 38.4}}, "r²SCAN with spin–orbit coupling": {"resistivity_uohm_cm": {"295 K": 6.69, "373 K": 8.57, "673 K": 15.3}, "at_295_K": {"mean_free_path_nm": 33.1, "current_weighted_mean_free_path_nm": 39.0}, "on_the_0_K_Fermi_surface": {"electron_phonon_coupling": 0.151, "transport_coupling": 0.145, "log_mean_phonon_meV": 16.7, "squared_plasma_energy_eV2": 22.8}}}, "mean_resistivity_at_295_K": {"range_across_methods_as_percent_of_their_mean": 48.0, "over_copper's_in_the_same_functional": {"r²SCAN": 2.72, "PBEsol": 2.61, "RPBE": 2.62, "r²SCAN with spin–orbit coupling": 4.04}}, "convergence_in_r²SCAN_at_295_K": {"meshes": {"electrons": [20, 20, 20], "phonons": [5, 5, 5], "scattering": [20, 20, 20]}, "compared_with": {"electrons": [28, 28, 28], "phonons": [7, 7, 7], "scattering": [28, 28, 28]}, "largest_change_of_the_resistivity_along_an_axis_percent": 0.1}, "run_times": ["r²SCAN relaxation of the crystal, with a search for lower electronic states, in the DFT code (2 atoms): 19 s on 16 vCPUs (AMD EPYC).", "PBEsol relaxation of the crystal, with a search for lower electronic states, in the DFT code (2 atoms): 12 s on 32 vCPUs (AMD EPYC).", "RPBE relaxation of the crystal, with a search for lower electronic states, in the DFT code (2 atoms): 17 s on 32 vCPUs (AMD EPYC).", "r²SCAN phonons and phonon-limited resistivity, in the DFT code, 3 runs (2 atoms): 122 to 446 s each on 32 vCPUs (AMD EPYC).", "PBEsol phonons and phonon-limited resistivity, in the DFT code, 2 runs (2 atoms): 89 to 167 s each on 32 vCPUs (AMD EPYC).", "RPBE phonons and phonon-limited resistivity, in the DFT code, 2 runs (2 atoms): 135 to 145 s each on 32 vCPUs (AMD EPYC).", "r²SCAN with spin–orbit coupling phonons and phonon-limited resistivity, in the DFT code, 2 runs (2 atoms): 445 to 822 s each on 32 vCPUs (AMD EPYC)."]}